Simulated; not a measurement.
{"formula": "Sr2CoFeO6", "space_group": "Cmmm", "property": "electric field gradients and quadrupole couplings", "method": {"name": "r²SCAN+U (U = 2.3 eV on Co and 2.5 eV on Fe)", "program": "dft", "known_error": "In our tests on 74 crystals, none a known magnet or with a U, 83 quadrupole couplings lay typically 10% from the measured ones, but small ones can be far off, and in four salts with nearly degenerate d orbitals Fe's Mössbauer splittings were mostly 1.6 to 3 times too large."}, "notes": ["The gradients are for atoms at rest. Vzz is the tensor's principal value of largest size. A coupling is the size of eQVzz/h, for the isotope's tabulated quadrupole moment Q (Stone, IAEA, INDC(NDS)-0833, 2021). A site's number counts its element's sites in the structure's order.", "The gradients are those of the magnetic state, whose order, uneven filling of the orbitals or slight distortion can give a site a gradient or an asymmetry that the structure's symmetry forbids. Where it makes a site's atoms differ, the largest is given. An NQR line leaves out the hyperfine field of that order, which would split it.", "The remaining notes are on the crystal's structure and ground state.", "r²SCAN+U can choose the wrong magnetic order, or give one to a crystal that really has none.", "With a U, an order of the d orbitals can distort a crystal far more than it really does."], "caution": "Some of these results are doubtful; see the notes after them.", "values": {"sites": {"Sr": {"Vzz_1e21_V_per_m2": -1.34, "asymmetry": 0.36, "isotope": "87Sr", "quadrupole_coupling_size_MHz": 9.88, "highest_NQR_line_MHz": 1.63}, "Co": {"Vzz_1e21_V_per_m2": 12.3, "asymmetry": 0.09, "Vzz_axis": "along a (towards a neighbouring O)", "isotope": "59Co", "quadrupole_coupling_size_MHz": 125, "highest_NQR_line_MHz": 26.8}, "Fe": {"Vzz_1e21_V_per_m2": -4.43, "asymmetry": 0.32}, "O1": {"Vzz_1e21_V_per_m2": 13.2, "asymmetry": 0.23, "isotope": "17O", "quadrupole_coupling_size_MHz": 8.15, "highest_NQR_line_MHz": 2.42}, "O2": {"Vzz_1e21_V_per_m2": 15.3, "asymmetry": 0.19, "isotope": "17O", "quadrupole_coupling_size_MHz": 9.48, "highest_NQR_line_MHz": 2.82}, "O3": {"Vzz_1e21_V_per_m2": 11.2, "asymmetry": 0.18, "isotope": "17O", "quadrupole_coupling_size_MHz": 6.95, "highest_NQR_line_MHz": 2.07}, "O4": {"Vzz_1e21_V_per_m2": 12.6, "asymmetry": 0.16, "isotope": "17O", "quadrupole_coupling_size_MHz": 7.78, "highest_NQR_line_MHz": 2.32}}}, "structure": {"cell": {"a": 7.562, "b": 7.758, "c": 3.882}, "sites": [["Sr", "4e", 0.25, 0.25, 0], ["Co", "2c", 0.5, 0, 0.5], ["Fe", "2d", 0, 0, 0.5], ["O", "2a", 0, 0, 0], ["O", "2b", 0.5, 0, 0], ["O", "4h", 0.26, 0, 0.5], ["O", "4j", 0, 0.2387, 0.5]], "relaxed_in": "r²SCAN+U (U = 2.3 eV on Co and 2.5 eV on Fe)", "starting_structure": "a calculated one from the Materials Project"}, "ground_state": {"method": "r²SCAN+U", "program": "dft", "energy_above_hull_meV_per_atom": 39, "magnetic_order": "ferromagnetic"}, "notes_on_the_results": {"notes": ["By Löwdin's projections, Co's d orbitals hold 6.91 electrons, and dxy + dx²−y² − (dxz + dyz)/2 − dz² is +0.62, with z along the axis of Vzz. These counts move charge from anions to cations, so they compare only between sites with like neighbours, and to about 0.03 electron. A positive imbalance makes Vzz more positive, but uneven p orbitals, which aren't counted, often outweigh it.", "At Sr, Fe, O1, O2, O3 and O4, a coarser mesh of k-points may change the gradient by up to a quarter, or by 0.04 × 10²¹ V/m² where it is small.", "The remaining notes are on the crystal's structure and ground state.", "The crystal's relaxation began in space group P4/mmm with 10 atoms in the primitive cell, and didn't keep that symmetry.", "Another structure of this formula, one from the Materials Project in space group I4/mmm, lies 7 meV per atom below the crystal.", "The electrons with a U may settle in several states, and this is the lowest that a search found in this cell.", "The crystal comes out as a metal with its U, which suits insulators: a U favours moments, and an order of charges or orbitals that would open a gap can be missed."]}, "run_times": {"this_property": ["r²SCAN+U single point with electric field gradients, 2 runs (10 atoms, spin-polarised): 45 s (1,584 k-points) and 2.3 min (3,388 k-points) on 16 vCPUs (Intel Xeon).", "r²SCAN+U single point (10 atoms, 896 k-points, spin-polarised): 42 s on 16 vCPUs (Intel Xeon).", "Together these used 61 vCPU-minutes."]}}